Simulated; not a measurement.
{"formula": "RbHS2O7", "space_group": "P2_1/c", "property": "band gap under pressure", "method": {"name": "r²SCAN, from cells of slightly less and more volume with the shape and atoms relaxed, at 0 K", "program": "dft", "known_error": "In our tests of r²SCAN on nine mostly stiff crystals without moments, the gap's dE/d ln V was on average 1.0 eV from the measured one and its dE/dP 7 meV per GPa, though a soft crystal's error per GPa can be many times that."}, "notes": ["The remaining notes are on the crystal's structure and ground state.", "The gap in r²SCAN is typically 20 to 30% too narrow, by our tests."], "values": {"gap_slope_with_pressure_meV_per_GPa": 137, "gap_slope_with_log_volume_eV": -1.85, "least_direct_gap_slope_with_log_volume_eV": -1.85, "hydrostatic_bulk_modulus_GPa": 13.5}, "structure": {"cell": {"a": 7.316, "b": 10.857, "c": 8.614, "beta": 106.52}, "sites": [["Rb", "4e", 0.1563, 0.1997, 0.0336], ["H", "4e", 0.393, 0.5522, 0.2067], ["S", "4e", 0.1795, 0.5568, 0.8912], ["S", "4e", 0.4163, 0.5947, 0.679], ["O", "4e", 0.0205, 0.6253, 0.7928], ["O", "4e", 0.1877, 0.0718, 0.3543], ["O", "4e", 0.2258, 0.5878, 0.0619], ["O", "4e", 0.2424, 0.5925, 0.5509], ["O", "4e", 0.3747, 0.6197, 0.8479], ["O", "4e", 0.4377, 0.1815, 0.823], ["O", "4e", 0.4935, 0.0383, 0.1941]], "relaxed_in": "r²SCAN", "starting_structure": "a calculated one from the Materials Project"}, "ground_state": {"method": "r²SCAN", "program": "dft", "energy_above_hull_meV_per_atom": 0, "band_gap_eV": 6.25, "magnetic_order": "none"}, "notes_on_the_results": {"notes": ["With 2% less and more volume (steps of 0.02 in ln V), and the shape and atoms relaxed, the pressure changes by +0.29 and −0.25 GPa, which is a bulk modulus of 13.5 GPa. Each 1% of volume changes a by 0.24%, b by 0.31% and c by 0.50%, and the angles too.", "The r²SCAN gap changes by +39 meV when squeezed and by −35 meV when stretched, so dE/d ln V is −1.85 eV and dE/dP is 137.3 meV per GPa.", "The gap stays direct, so the least direct gap has nearly the same slope."]}, "run_times": {"this_property": ["r²SCAN relaxation in a fixed cell, 7 runs (44 atoms, 60 k-points): from 27 s (2 steps) to 95 s (12 steps) on 16 vCPUs (AMD EPYC), summing to 8.4 min.", "r²SCAN single point with band energies, 3 runs (44 atoms, 20 k-points): from 22 s to 33 s (both of those: bands at 57 k-points) on 16 vCPUs (AMD EPYC), summing to 84 s.", "Together these used 2.6 vCPU-hours."]}}